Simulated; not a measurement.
{"formula": "Cu2SiSeS2", "space_group": "Imm2", "property": "point defect", "of": {"defect": "P on Si's site"}, "method": {"name": "DD-RSH-CAM supercell at one k-point, with the atoms held where r²SCAN left them after a search in PBEsol, and corrected for its size", "program": "VASP 6.6.1, with our DFT code for the band gap and the permittivities, and pydefect 0.10.1 for the correction", "known_error": "Seventeen donors' levels were 0.19 eV from measured ones on average, but the six deeper than 0.1 eV were 0.4 off and the worst 1.7."}, "notes": ["Charges from +1 to −3 were calculated, in a supercell of 54 atoms whose images lie 11.1 Å apart. There, at one mean-value k-point, away from Γ, VASP relaxed 18 defect structures with PBEsol, and then, with r²SCAN, the best at each charge that the defect held. A relaxation stops, often at its first step in the second functional, once it is predicted to gain under 4 meV more in the first or 8 meV in the second, and that gain is counted. One that runs out of steps may have up to 50 meV left. The size correction (after Kumagai and Oba) uses a static permittivity of 9.8 to 12.5 by axis.", "Only the nearest neighbours are listed, so longer bonds may be left out.", "The remaining notes are on the crystal's structure and ground state.", "r²SCAN puts Cu's and Ag's filled d levels too high, so such a compound's gap is typically 0.6 to 1.1 eV too narrow, and can close."], "caution": "Some of these results are doubtful; see the notes after them.", "values": {"host_band_gap_eV": 1.66, "stable_charges": [1, 0, -1], "transition_levels": [{"charges": "+1/0", "above_valence_band_eV": 0.68, "below_conduction_band_eV": 0.98}, {"charges": "0/-1", "above_valence_band_eV": 1.24, "below_conduction_band_eV": 0.42}]}, "structure": {"cell": {"a": 3.745, "b": 11.056, "c": 5.371}, "sites": [["Cu", "4d", 0, 0.3252, 0], ["Si", "2a", 0, 0, 0.0602], ["Se", "2b", 0, 0.5, 0.2856], ["S", "4d", 0, 0.1631, 0.2632]], "relaxed_in": "r²SCAN", "starting_structure": "a calculated one, made by putting other elements into a structure from the Materials Project or the Crystallography Open Database and relaxing it with the learned potential PET-OMat"}, "ground_state": {"method": "r²SCAN", "program": "our DFT code", "energy_above_hull_meV_per_atom": 5, "magnetic_order": "none"}, "notes_on_the_results": {"notes": ["VASP then ran DD-RSH-CAM on five of the defect's structures and on the perfect cell, with the atoms held. Those are the states that were stable in r²SCAN or might become so, and the hybrid hasn't tested any other charge. The valence-band top is the perfect cell's highest level, moved by r²SCAN's step from its k-point to the true top, and the gap of 1.7 eV is DD-RSH-CAM's by our DFT code. DD-RSH-CAM's share of exact exchange falls from 100% at short range to 12% at long range, which is the inverse of the crystal's electronic permittivity, and is half way between at 0.4 Å. In our tests DD-RSH-CAM gives Cu₂O its measured gap, but makes those of CuCl, CuBr and CuI 0.5 to 0.8 eV too wide.", "As the Fermi level rises through the gap, the defect's charge goes from +1 to 0, then −1. (+1/0) lies 0.68 eV above the valence-band top and 0.98 eV below the conduction-band bottom. (0/−1) lies 1.24 eV above the valence-band top and 0.42 eV below the conduction-band bottom.", "Counting from the valence-band top, the study from r²SCAN's energies, in HSE06's gap of 1.3 eV, has (+1/0) at 0.50 eV; (0/−1) at 0.88 eV. That puts (+1/0) 0.77 eV and (0/−1) 0.39 eV below HSE06's conduction-band bottom.", "At a charge of +1, it has 2 S at 2.07 Å and 2 Se at 2.39 to 2.45 Å, where Si had 2 S at 2.11 Å and 2 Se at 2.38 Å. At a charge of 0, with one unpaired electron and 68% of the atoms' spin on two Se and one P, it has 2 S at 2.09 Å and 1 Se at 2.44 Å, where Si had 2 S at 2.11 Å and 2 Se at 2.38 Å (of which 1 Se is now 2.70 Å away). At a charge of −1, it has 2 S at 2.10 to 2.14 Å and 1 Se at 2.48 Å, where Si had 2 S at 2.11 Å and 2 Se at 2.38 Å (of which 1 Se is now 3.71 Å away), and lies 1.3 Å off the site.", "Not every starting structure settled in the search for a distortion that traps an electron at a charge of +1, so a lower state at a charge of 0 may have been missed.", "Another form of this crystal is 5 meV per atom lower, so this one may be unstable to a distortion that this supercell can't hold."]}, "run_times": {"this_property": ["Our DFT code, r²SCAN DFPT permittivity and Born charges with their ground state (6 atoms, 320 k-points, further k-points of its own for the field's response): 35 s on 16 vCPUs (AMD EPYC).", "Our DFT code, RPA@r²SCAN dielectric matrix at one q-point with its ground state (6 atoms, 9 k-points, 998 empty bands, 150 eV screening cutoff): 15 s on 16 vCPUs (AMD EPYC).", "Our DFT code, DD-RSH-CAM single point (6 atoms, 135 k-points): 48 s on 16 vCPUs (AMD EPYC).", "Our DFT code, DD-RSH-CAM's screened stand-in single point with band energies (6 atoms, 135 k-points, bands at 1 k-point): 62 s on 16 vCPUs (AMD EPYC).", "Our DFT code, r²SCAN single point (6 atoms, 72 k-points): 6 s on 4 vCPUs (Intel Xeon 6975P-C).", "Our DFT code, HSE06 single point with band energies (6 atoms, 135 k-points, bands at 1 k-point): 36 s on 16 vCPUs (AMD EPYC).", "Our DFT code, r²SCAN single point with band energies (6 atoms, 243 k-points, bands at 4 k-points): 10 s on 4 vCPUs (AMD EPYC).", "Our DFT code, r²SCAN DFPT Γ-point phonons, permittivity and Born charges with their ground state (6 atoms, 320 k-points, further k-points of its own for the field's response): 2.4 min on 4 vCPUs (Intel Xeon 6975P-C).", "pydefect, finite-size charge corrections, 31 runs: 2 to 3 s each on 4 vCPUs, summing to 73 s.", "Its runs, timed or not, include those on the perfect crystal, and the semilocal search for the defect's structures."]}}